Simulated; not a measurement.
{"formula": "LiPbPuCl6", "space_group": "P-31c", "property": "band gap", "method": {"name": "HSE06, without phonons or spin–orbit coupling", "program": "dft", "known_error": "We have no test on such magnets, and in our tests on four magnetic dioxides of actinides HSE06 missed the measured gap by 0.3 eV on average."}, "notes": ["The least direct gap is taken within one spin.", "HSE06's band edges were sought on its k-mesh, at points where the ground state's bands lie at or near their edges, and where its own levels pointed to a narrower gap. So a place that symmetry doesn't fix is usually taken from those bands, and is only rough.", "Spin–orbit coupling, which is left out, splits a partly filled f shell, and may change this gap markedly.", "Coordinates of k are in the reciprocal axes of the conventional cell.", "The remaining notes are on the crystal's structure and ground state.", "A partly filled 5f shell has several states in r²SCAN, and a calculation can end in one that is up to 0.1 eV per atom above the lowest, with another gap and another ranking of the magnetic orders.", "r²SCAN puts the filled 5f levels of plutonium too high and the empty ones too low, so the real gap may be much wider than r²SCAN's, as it was by 1.5 to 2 eV in our tests of three dioxides.", "r²SCAN+rVV10 can choose the wrong magnetic order, or give one to a crystal that really has none."], "caution": "The crystal's structure or ground state is in some doubt; see the notes after the results.", "structure": {"cell": {"a": 6.773, "c": 12.339}, "sites": [["Li", "2c", "1/3", "2/3", 0.25], ["Pb", "2b", 0, 0, 0], ["Pu", "2d", "2/3", "1/3", 0.25], ["Cl", "12i", 0.0179, 0.363, 0.1304]], "relaxed_in": "r²SCAN+rVV10", "starting_structure": "a calculated one from the Alexandria database"}, "values": {"band_gap_eV": 3.53, "gap_type": "indirect, but nearly direct", "valence_top_at": "near k = (0.33, 0, 0)", "conduction_bottom_at": "M", "least_direct_gap_eV": 3.56, "least_direct_gap_at": "M", "band_gap_with_spin_orbit_eV": null}, "ground_state": {"method": "r²SCAN+rVV10", "program": "dft", "energy_above_hull_meV_per_atom": 59, "band_gap_eV": 1.09, "band_gap_with_spin_orbit_eV": 0.91, "magnetic_order": "ferromagnetic", "kind_of_order_is_decided_in_this_method": false}, "notes_on_the_results": {"notes": ["At their nearest, the two edges' k-points lie 0.18 Å⁻¹ apart.", "Both edges belong to the majority spin.", "HSE06 with spin–orbit coupling isn't set up here for magnets. The change that the coupling makes in r²SCAN+rVV10 would leave a gap of 3.35 eV, but what it does to this partly filled shell there needn't hold in HSE06.", "The remaining notes are on the crystal's structure and ground state.", "The ground state's moments on plutonium are the spins alone, without the orbital moments that spin–orbit coupling brings. The real moments on plutonium, and their order, may be quite different, or they may vanish.", "The magnetic order is undecided, since the lowest states are too close to rank with confidence.", "A distortion to a lower symmetry strains the crystal by up to 0.6% and shifts atoms by up to 0.01 Å, which is averaged out in the structure that is given."]}, "run_times": {"this_property": ["HSE06 single point with band energies, 2 runs (18 atoms, 18 k-points, bands at 4 k-points, spin-polarised): 9.3 to 11 min each on 16 vCPUs (Intel Xeon).", "PBEsol+U single point, 2 runs (18 atoms, 9 k-points, spin-polarised): 20 to 55 s each on 4 vCPUs (Intel Xeon).", "PBEsol+U search for the lowest filling of the orbitals (18 atoms, 9 k-points, spin-polarised, light settings): 1.9 min on 4 vCPUs (Intel Xeon).", "Together these used 5.5 vCPU-hours."]}}